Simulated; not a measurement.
{"material": "amorphous SiO₂/largely crystalline HfO₂ with an oxide layer of 50% Eu and 50% Rb", "family": "dipole layers between amorphous silica and largely crystalline hafnia", "design": {"dopant": "Eu", "codopant": "Rb", "share": 50}, "added_cations_1e14_per_cm2": {"Eu": 3.63, "Rb": 3.63}, "method": "Learned potentials made this structure. NEP89 quenched the two films, and PET-MAD relaxed them, and then, with every mass set to 25 u, melted the middle of the stack at 5000 K, held it at 3200 K for 4.5 ps, cooled it to 1400 K in 9 ps and then to 100 K, and relaxed it. r²SCAN in VASP at 420 eV (PAW, Γ point, dipole correction) then relaxed it for up to 12 steps, towards 0.12 eV/Å. Atoms tagged 0 stayed where the potentials put them, and those tagged 2 moved as one body. A threshold shift is the vacuum step of a blank, which is the same stack with a layer of HfO₂, less this stack's. The learned potential is poor for open 4f shells, so it melted Y in place of Eu, and only the DFT relaxation tells the two apart. There Eu is trivalent, with its 4f electrons held in the core, so their levels are left out of the gap. Our DFT code has no PAW file of Eu, Gd or Yb with 4f in the core, so VASP calculated these cells. The undoped ones are our DFT code's.", "check_against_measurements": "This method missed its check: for six elements, differences between mean shifts were 0.32 V off, where 0.25 was allowed and predicting no change gives 0.44. That supports a large change's direction, and not its size. The other quantities are unchecked. No measured shift was compared for Eu. No measured shift was compared for Rb.", "limits": "There is no silicon channel, gate metal or fixed charge, and the layer was put at the interface by hand. The potentials have no explicit long-range electrostatics. PET-MAD's energies favour large dipoles more than r²SCAN's do, so it probably exaggerates differences between layers. The slab's free faces can set its gap. The melt's height is fixed by an assumed volume for each oxide, which the added thickness mostly repeats.", "note": "This is one small glass. Its step scatters from glass to glass by 0.6 to 1.2 V, depending on the layer, so only the mean of many is a prediction. A state's shares are of its weight inside VASP's PAW spheres, and another division would give other shares.", "zero_of_the_shifts": "The blank only adds HfO₂ to HfO₂, which should shift nothing, yet its vacuum step lies 0.26 ± 0.05 V from that of the stack with no layer, for an unknown cause. So the zero of these shifts is unsure by about that much, and those from the blank were mostly more negative than the measured ones.", "threshold_shift_of_all_cells_V": {"mean": -1.35, "standard_error": 0.097, "cells": 124, "mean_from_the_stack_with_no_layer": -1.085}, "r2SCAN": {"vacuum_step_hafnia_less_silica_eV": -0.68, "slab_gap_eV": 4.014, "highest_filled_state_shares": {"O": 0.89, "Si": 0.0, "Hf": 0.08, "Rb": 0.02, "Eu": 0.02}, "lowest_empty_state_shares": {"O": 0.15, "Si": 0.0, "Hf": 0.85, "Rb": 0.0, "Eu": 0.0}, "threshold_shift_V": -1.243, "largest_force_left_eV_per_angstrom": 0.078, "dopants": {"Eu": {"effective_coordination_number": 5.35, "oxygen_bond_angstrom": 2.306, "share_of_its_oxygens_on_Si": 0.41, "share_of_its_oxygens_on_Hf": 0.53}, "Rb": {"effective_coordination_number": 5.32, "oxygen_bond_angstrom": 2.946, "share_of_its_oxygens_on_Si": 0.55, "share_of_its_oxygens_on_Hf": 0.45}}, "Si_O_Si_bridges": 45, "oxygens_on_one_Si": 6, "O_O_bonds": 0}, "structure_from_the_learned_potentials": {"cell_angstrom": [10.5, 10.5, 29.0], "elements": "O O O O O Si O Si O O O O Si O Si O Si O Si O O O O Si O Si Si Si O Si O O O Si O Si Si O Si Si O O Si O O Si O Si O O O O O O O Si Si O O O O Si O O O O O O Si O O Si O O O O Hf O Hf Hf Hf Hf O O O O O O O Hf O O O O O O Hf O Hf Hf O O O O O O Hf O O O O Hf O Hf O O O Hf O Hf O O O O Hf O O O O O Hf Hf Hf O O Hf Hf O O Hf O Hf Hf Hf Rb O Eu Rb Rb O O O O O O Rb Eu Eu O Eu", "tags": "1110100010101001100111111110100100011111110100100011001110100000010000101121112222212122212111212212111121221121212122222211221222121111121121121111111111111111", "positions_angstrom": [[4.946, 1.269, 10.333], [2.792, 7.603, 9.714], [7.192, 8.247, 11.457], [7.817, 4.798, 7.87], [2.204, 4.201, 11.279], [1.522, 1.25, 6.119], [5.402, 3.393, 7.613], [4.64, 0.647, 6.25], [9.938, 0.614, 14.279], [2.52, 8.545, 5.299], [4.244, 4.447, 9.648], [1.077, 5.396, 6.6], [4.787, 0.036, 9.288], [9.558, 6.74, 7.831], [8.636, 4.002, 6.714], [9.546, 0.915, 9.146], [3.479, 7.518, 11.234], [3.071, 0.876, 6.005], [10.462, 2.067, 8.472], [4.453, 8.672, 11.668], [4.084, 6.028, 11.619], [7.397, 6.909, 9.219], [3.561, 1.007, 12.652], [9.489, 5.746, 11.67], [9.101, 0.089, 11.639], [0.787, 8.339, 11.641], [7.171, 8.391, 9.844], [1.106, 8.886, 6.016], [8.284, 6.183, 12.712], [4.436, 5.568, 5.618], [0.708, 10.421, 5.556], [0.411, 2.93, 9.824], [4.964, 9.688, 5.616], [10.241, 6.297, 6.412], [1.336, 2.779, 5.513], [9.578, 10.099, 13.15], [3.771, 4.508, 11.176], [8.519, 9.184, 9.438], [4.79, 1.73, 11.93], [9.595, 10.129, 10.143], [6.411, 7.787, 13.971], [9.061, 5.184, 10.188], [2.011, 4.146, 6.146], [0.526, 9.338, 10.344], [1.316, 8.785, 7.643], [4.153, 4.334, 8.098], [0.945, 2.116, 12.408], [5.995, 3.208, 6.088], [0.04, 7.7, 5.634], [4.352, 5.691, 7.238], [10.204, 7.158, 11.424], [2.109, 7.594, 12.106], [7.597, 3.036, 5.983], [9.241, 5.176, 5.744], [3.203, 10.114, 9.285], [0.849, 3.305, 11.391], [7.589, 7.709, 12.909], [9.753, 3.099, 7.454], [0.523, 9.335, 12.895], [5.626, 4.54, 5.224], [3.855, 8.33, 7.538], [4.02, 8.399, 5.908], [4.667, 7.1, 5.172], [5.421, 1.825, 5.484], [1.115, 1.322, 7.664], [5.901, 9.321, 9.42], [2.792, 3.655, 7.499], [5.012, 0.698, 7.834], [2.661, 8.774, 8.56], [3.067, 4.83, 5.104], [4.661, 3.392, 11.959], [8.626, 5.834, 8.799], [3.485, 0.205, 17.938], [5.441, 3.027, 20.04], [2.167, 2.014, 23.895], [3.937, 5.428, 18.196], [3.772, 9.782, 19.736], [7.15, 7.77, 19.163], [7.417, 8.412, 23.468], [2.165, 5.825, 22.373], [0.416, 8.413, 23.471], [0.417, 3.161, 23.47], [7.417, 6.939, 22.08], [0.383, 0.386, 18.079], [0.416, 9.663, 21.886], [5.537, 3.038, 16.138], [0.417, 1.69, 22.08], [5.667, 7.267, 23.894], [0.417, 4.413, 21.888], [5.686, 6.598, 18.42], [9.164, 9.706, 23.841], [5.893, 10.324, 15.664], [2.168, 5.49, 20.264], [9.519, 8.435, 19.414], [9.165, 2.014, 23.894], [2.045, 1.908, 15.835], [3.917, 8.412, 23.471], [7.415, 1.689, 22.08], [6.516, 1.567, 16.719], [5.666, 5.825, 22.372], [5.76, 7.516, 16.632], [2.361, 3.093, 19.174], [5.622, 5.589, 20.273], [4.278, 8.05, 18.847], [2.166, 7.265, 23.896], [9.14, 0.404, 20.183], [5.665, 0.576, 22.37], [9.166, 7.265, 23.896], [5.679, 10.416, 20.115], [1.935, 8.47, 19.533], [3.914, 4.411, 21.889], [0.436, 9.766, 19.784], [7.416, 9.662, 21.884], [2.316, 6.794, 18.482], [3.914, 9.662, 21.887], [8.4, 2.04, 16.355], [2.164, 9.707, 23.844], [2.165, 0.576, 22.371], [0.416, 6.94, 22.081], [9.166, 0.577, 22.369], [5.666, 2.016, 23.895], [5.665, 4.457, 23.846], [7.198, 2.188, 18.589], [0.237, 2.995, 17.867], [7.416, 3.161, 23.471], [3.916, 1.689, 22.081], [7.34, 5.25, 18.259], [3.916, 6.938, 22.084], [7.414, 4.412, 21.887], [2.163, 4.456, 23.847], [7.245, 3.878, 19.796], [9.166, 5.826, 22.371], [7.538, 9.654, 19.656], [0.436, 5.858, 18.304], [9.191, 3.079, 19.805], [1.936, 1.661, 17.752], [3.923, 4.188, 19.843], [9.166, 4.455, 23.844], [2.144, 0.446, 20.279], [9.161, 1.705, 18.216], [5.667, 9.707, 23.843], [0.39, 4.267, 19.619], [8.97, 6.719, 18.531], [3.916, 3.161, 23.472], [7.212, 5.033, 15.4], [6.106, 1.169, 12.643], [1.823, 0.689, 13.977], [7.573, 2.562, 10.602], [3.532, 4.665, 15.367], [3.257, 9.651, 14.619], [10.297, 4.431, 12.147], [7.797, 10.253, 17.774], [9.229, 5.543, 20.249], [2.536, 7.402, 16.689], [8.595, 8.85, 13.617], [10.252, 3.321, 14.946], [3.992, 8.988, 16.493], [5.054, 9.823, 13.439], [8.757, 7.168, 16.643], [7.485, 8.741, 15.971]]}, "structure_after_r2SCAN": {"cell_angstrom": [10.5, 10.5, 29.0], "elements": "O O O O O Si O Si O O O O Si O Si O Si O Si O O O O Si O Si Si Si O Si O O O Si O Si Si O Si Si O O Si O O Si O Si O O O O O O O Si Si O O O O Si O O O O O O Si O O Si O O O O Hf O Hf Hf Hf Hf O O O O O O O Hf O O O O O O Hf O Hf Hf O O O O O O Hf O O O O Hf O Hf O O O Hf O Hf O O O O Hf O O O O O Hf Hf Hf O O Hf Hf O O Hf O Hf Hf Hf Rb O Eu Rb Rb O O O O O O Rb Eu Eu O Eu", "tags": "1110100010101001100111111110100100011111110100100011001110100000010000101121112222212122212111212212111121221121212122222211221222121111121121121111111111111111", "positions_angstrom": [[4.921, 1.221, 10.396], [2.724, 7.559, 9.662], [7.084, 8.149, 11.408], [7.817, 4.798, 7.87], [2.178, 4.104, 11.325], [1.522, 1.25, 6.119], [5.402, 3.393, 7.613], [4.64, 0.647, 6.25], [9.656, 0.585, 14.178], [2.52, 8.545, 5.299], [4.199, 4.408, 9.654], [1.077, 5.396, 6.6], [4.773, 0.036, 9.296], [9.558, 6.74, 7.831], [8.636, 4.002, 6.714], [9.536, 0.912, 9.148], [3.374, 7.469, 11.189], [3.071, 0.876, 6.005], [10.462, 2.067, 8.472], [4.368, 8.62, 11.563], [3.976, 5.991, 11.607], [7.371, 6.884, 9.176], [3.431, 1.002, 12.687], [9.417, 5.689, 11.658], [8.926, -0.004, 11.594], [0.649, 8.302, 11.645], [7.117, 8.356, 9.807], [1.106, 8.886, 6.016], [8.178, 6.082, 12.66], [4.436, 5.568, 5.618], [0.708, 10.421, 5.556], [0.394, 2.953, 9.799], [4.964, 9.688, 5.616], [10.241, 6.297, 6.412], [1.336, 2.779, 5.513], [9.296, 9.987, 13.133], [3.728, 4.456, 11.186], [8.463, 9.156, 9.388], [4.709, 1.68, 11.997], [9.518, 10.105, 10.117], [6.178, 7.488, 13.864], [9.018, 5.133, 10.171], [2.011, 4.146, 6.146], [0.448, 9.328, 10.365], [1.316, 8.785, 7.643], [4.153, 4.334, 8.098], [0.79, 2.035, 12.342], [5.995, 3.208, 6.088], [0.04, 7.7, 5.634], [4.352, 5.691, 7.238], [10.109, 7.102, 11.373], [2.006, 7.603, 12.059], [7.597, 3.036, 5.983], [9.241, 5.176, 5.744], [3.187, 10.113, 9.28], [0.784, 3.271, 11.384], [7.412, 7.57, 12.864], [9.753, 3.099, 7.454], [0.252, 9.204, 12.924], [5.626, 4.54, 5.224], [3.855, 8.33, 7.538], [4.02, 8.399, 5.908], [4.667, 7.1, 5.172], [5.421, 1.825, 5.484], [1.115, 1.322, 7.664], [5.868, 9.313, 9.39], [2.792, 3.655, 7.499], [5.012, 0.698, 7.834], [2.661, 8.774, 8.56], [3.067, 4.83, 5.104], [4.64, 3.359, 11.984], [8.626, 5.834, 8.799], [2.677, -0.608, 17.84], [4.666, 2.319, 19.904], [1.36, 1.219, 23.75], [3.121, 4.642, 18.02], [2.969, 8.936, 19.593], [6.345, 7.132, 18.619], [6.609, 7.617, 23.323], [1.358, 5.03, 22.228], [-0.391, 7.618, 23.326], [-0.391, 2.366, 23.325], [6.609, 6.144, 21.935], [-0.392, -0.388, 18.0], [-0.392, 8.868, 21.741], [4.926, 2.408, 15.838], [-0.39, 0.895, 21.936], [4.86, 6.472, 23.749], [-0.39, 3.618, 21.743], [4.87, 5.792, 18.185], [8.357, 8.911, 23.697], [5.262, 9.7, 15.724], [1.381, 4.757, 20.123], [8.665, 7.623, 19.35], [8.358, 1.219, 23.749], [1.528, 1.455, 16.006], [3.11, 7.616, 23.327], [6.608, 0.894, 21.935], [5.871, 0.987, 16.583], [4.858, 5.03, 22.227], [4.884, 6.648, 16.355], [1.598, 2.3, 19.234], [4.832, 4.889, 20.1], [3.474, 7.221, 18.68], [1.358, 6.47, 23.752], [8.357, -0.381, 20.087], [4.858, -0.219, 22.225], [8.359, 6.47, 23.751], [4.877, 9.568, 19.963], [1.116, 7.67, 19.355], [3.107, 3.616, 21.744], [-0.377, 8.951, 19.657], [6.608, 8.867, 21.74], [1.521, 6.016, 18.306], [3.107, 8.866, 21.742], [7.778, 1.338, 16.293], [1.356, 8.912, 23.7], [1.358, -0.219, 22.226], [-0.391, 6.145, 21.936], [8.359, -0.218, 22.224], [4.859, 1.221, 23.75], [4.858, 3.662, 23.702], [6.428, 1.527, 18.449], [-0.488, 2.212, 17.894], [6.609, 2.366, 23.326], [3.109, 0.894, 21.937], [6.56, 4.52, 18.115], [3.108, 6.143, 21.939], [6.606, 3.617, 21.742], [1.356, 3.661, 23.702], [6.477, 3.166, 19.672], [8.359, 5.031, 22.227], [6.765, 8.862, 19.551], [-0.354, 5.059, 18.186], [8.392, 2.327, 19.742], [1.191, 0.907, 17.824], [3.146, 3.462, 19.722], [8.358, 3.66, 23.699], [1.338, -0.376, 20.134], [8.4, 0.94, 18.177], [4.859, 8.912, 23.699], [-0.399, 3.502, 19.544], [8.186, 5.91, 18.376], [3.109, 2.366, 23.327], [6.385, 4.47, 14.836], [5.992, 1.113, 12.767], [1.535, 0.574, 13.949], [7.617, 2.498, 10.844], [2.823, 3.996, 15.281], [2.831, 9.315, 14.39], [10.257, 4.399, 12.139], [7.145, 9.626, 17.766], [8.398, 4.773, 20.109], [1.68, 6.662, 16.514], [8.316, 8.752, 13.588], [9.63, 3.082, 15.29], [3.178, 8.275, 16.248], [4.808, 9.679, 13.457], [8.117, 6.305, 16.477], [6.746, 7.972, 16.126]]}, "run_times": ["melt and quench of 2 cells with the learned potential PET-MAD, 64 runs (160 atoms): 1,997 to 6,272 s each on 4 vCPUs (AMD EPYC, Intel Xeon).", "r²SCAN relaxation in VASP, 124 runs (160 atoms): 859 to 5,820 s each on 16 vCPUs (AMD EPYC, Intel Xeon).", "HSE06 single point in VASP, 4 runs (160 atoms): 1,174 to 1,704 s each on 16 vCPUs (AMD EPYC).", "r²SCAN relaxation in VASP, with no result as it passed its time limit: 24,004 s on 16 vCPUs (AMD EPYC)."]}